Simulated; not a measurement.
{"formula": "Nb5Rh", "space_group": "Cmmm", "property": "relaxed structure and formation energy", "method": {"name": "r²SCAN", "program": "dft", "known_error": "On alloys and other crystals with few anions or none in our tests, it missed measured formation enthalpies by 0.05 eV per atom and volumes by 1.5% on average. Its competing phases and elements may have used any of our builds. Put on one zero, their energies agreed within 0.13 meV per atom in nine of ten, but about one magnetic run in fifty ended in another state."}, "notes": ["A learned potential took the relaxation's first steps, and DFT finished it. No distortion of lower symmetry was looked for, except any that an order of spins or orbitals brings, so the crystal may be unstable against one.", "The hull is built from a list of measured and predicted phases of these elements, in the same method. Most of those were relaxed by a learned potential and then loosely by DFT, which in a few left the potential's cell as it was.", "In our tests the cohesive energies of 22 transition metals missed by 0.4 eV per atom on average, and a compound carries its elements' errors in proportion.", "The states at the Fermi level are averaged over about 0.1 eV.", "A label such as Nb1 counts that element's sites, in the structure's order.", "The formation energy is relative to bcc Nb and fcc Rh."], "structure": {"cell": {"a": 4.569, "b": 9.82, "c": 4.599}, "sites": [["Nb", "2a", 0, 0, 0], ["Nb", "4i", 0, 0.3344, 0], ["Nb", "4j", 0, 0.1641, 0.5], ["Rh", "2c", 0.5, 0, 0.5]], "relaxed_in": "r²SCAN", "before_relaxation": {"source": "a calculated one from the Alexandria database", "space_group": "Cmmm", "cell": {"a": 4.609, "b": 9.881, "c": 4.619}, "sites": [["Nb", "2a", 0, 0, 0], ["Nb", "4i", 0, 0.3345, 0], ["Nb", "4j", 0, 0.1649, 0.5], ["Rh", "2c", 0.5, 0, 0.5]]}}, "values": {"formation_energy_eV_per_atom": -0.191, "energy_above_hull_meV_per_atom": 29, "cohesive_energy_eV_per_atom": 6.46, "band_gap_eV": 0.0, "states_at_fermi_level_per_eV_per_atom": 0.64, "unenhanced_sommerfeld_coefficient_mJ_per_K2_per_mol_of_atoms": 1.51, "density_g_per_cm3": 9.13, "volume_Å3_per_atom": 17.2, "magnetic_order": "none", "dimensions_of_bonding": 3, "is_polar": false, "nearest_neighbours_Å": {"Nb–Nb": 2.8, "Nb–Rh": 2.8}, "neighbours": {"Nb1": "10 Nb (4 at 2.80, 4 at 2.81 and 2 at 3.28 Å) and 4 Rh at 3.24 Å", "Nb2": "12 Nb (6 at 2.80 to 2.84 and 6 at 3.24 to 3.28 Å) and 2 Rh at 2.82 Å", "Nb3": "3 Rh (2 at 2.80 and 1 at 3.30 Å) and 11 Nb (6 at 2.81 to 2.84 and 5 at 3.22 to 3.24 Å)", "Rh": "14 Nb (8 at 2.80 to 2.82 and 6 at 3.24 to 3.30 Å)"}, "lowest_mixture_of_other_formulas": [{"formula": "Nb8Rh", "space_group": "I4/mmm", "share_of_atoms": 0.6, "formation_energy_eV_per_atom": -0.157, "structure_is_from": "OQMD"}, {"formula": "Nb3Rh", "space_group": "Pm-3n", "share_of_atoms": 0.4, "formation_energy_eV_per_atom": -0.315, "structure_is_from": "the Materials Project"}], "energy_above_that_mixture_meV_per_atom": 29}, "notes_on_the_results": {"notes": ["Another structure of this formula, one from Alexandria in space group Cmmm too, lies 4 meV per atom below the crystal, which counts as a tie, and has nearly the same volume.", "No lower state came from starting with parallel or opposed spins."]}, "run_times": {"relaxation_and_ground_state": ["The learned potential PET-MAD, first guess at the structure, which DFT may not use (6 atoms): 17 s on 4 vCPUs (AMD EPYC).", "r²SCAN single point, 11 runs: from 8 s (6 atoms, 96 k-points, spin-polarised) to 27 s (12 atoms, 160 k-points, spin-polarised, light settings) on 4 vCPUs (Intel Xeon), summing to 2.8 min.", "r²SCAN single point (12 atoms, 192 k-points, spin-polarised, light settings): 9 s on 16 vCPUs (AMD EPYC).", "r²SCAN relaxation (6 atoms, 420 k-points, 5 steps): 17 s on 4 vCPUs (Intel Xeon).", "r²SCAN relaxation (6 atoms, 900 k-points, 5 steps): 8 s on 16 vCPUs (AMD EPYC).", "r²SCAN single point with band energies (6 atoms, 480 k-points, bands at 342 k-points): 12 s on 16 vCPUs (Intel Xeon).", "Together these used 21 vCPU-minutes."]}}